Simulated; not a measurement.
{"formula": "KGdGe2O6", "space_group": "C2/c", "property": "refractive index and optical absorption", "method": {"name": "r²SCAN by independent particles, moved to HSE06's gap, without excitons, local fields, phonons or spin–orbit coupling", "program": "dft", "known_error": "We have no test on magnets, and in our tests on 54 other crystals with direct gaps over 1.2 eV, it missed the refractive index measured below the gap by 3% on average."}, "notes": ["In a magnet one shift for all transitions is crude, and those within an ion's own shell, which colour many such crystals, are missing. r²SCAN misplaces the f levels of Gd, so the transitions from or to them are unreliable.", "The remaining notes are on the crystal's structure and ground state.", "The gap in r²SCAN is typically 20 to 30% too narrow, by our tests.", "r²SCAN can choose the wrong magnetic order, or give one to a crystal that really has none."], "structure": {"cell": {"a": 10.643, "b": 10.02, "c": 5.675, "beta": 103.46}, "sites": [["K", "4e", 0, 0.1777, 0.25], ["Gd", "4e", 0, 0.6123, 0.25], ["Ge", "8f", 0.2171, 0.0855, 0.7794], ["O", "8f", 0.1148, 0.4271, 0.142], ["O", "8f", 0.1541, 0.0166, 0.0188], ["O", "8f", 0.1486, 0.2401, 0.7117]], "relaxed_in": "r²SCAN", "starting_structure": "a calculated one from the Open Quantum Materials Database"}, "values": {"refractive_index_at_long_wavelengths": 1.74, "electronic_permittivity": 3.02, "refractive_index_at_589_nm": 1.76, "refractive_index_at_589_nm_by_polarisation": {"at 14° from c": 1.73, "along b": 1.77, "at 28° from a": 1.77}, "birefringence_at_long_wavelengths": 0.04, "birefringence_at_589_nm": 0.042, "abbe_number": 50, "onset_of_direct_absorption_at_1_per_μm_eV": 5.72, "onset_above_band_gap_eV": 0.33, "onset_of_direct_absorption_at_10_per_μm_eV": 6.49, "direct_absorption_at_589_nm_per_μm": 0, "efficiency_of_an_ideal_solar_cell_0.5_μm_thick_by_direct_absorption_percent": 0.0}, "ground_state": {"method": "r²SCAN", "program": "dft", "energy_above_hull_meV_per_atom": 4, "magnetic_order": "antiferromagnetic"}, "notes_on_the_results": {"notes": ["Every transition is moved up by 1.19 eV, which makes the least direct gap 5.39 eV, as in HSE06. That is also its band gap.", "The transition across r²SCAN's least direct gap, at Γ, is weak: its Kane energy 2|p|²/m is 0.34 eV, as a mean over polarisations. The first transition at that point whose mean Kane energy is 1 eV or more lies 0.49 eV higher.", "Direct absorption that is under 1 per μm, but can still matter in a thick piece, begins at the least direct gap of 5.39 eV.", "Some polarisation reaches 1 per μm at 5.53 eV, and at 5.86 eV all of them do, a spread of 0.33 eV. The first polarisation lies at 33° from c and the last along b, 90° apart.", "Up to 12 eV, the mean ε₂, smoothed by 0.1 eV, has a peak of 3.1 at 8.3 eV.", "The onsets share the error of HSE06's gap. In our tests on crystals other than halides to which it gave 4 to 6 eV, HSE06 missed 14 measured band gaps by 0.4 eV on average, nearly always too narrow, and 28 edges of absorption by as much, either way."]}, "run_times": {"this_property": ["HSE06 single point with band energies (20 atoms, 24 k-points, bands at 3 k-points, spin-polarised): 1.8 min on 16 vCPUs (Intel Xeon).", "r²SCAN single point with independent-particle optics (20 atoms, 144 k-points, 178 bands, k·p interpolation between the k-points, spin-polarised): 3.1 min on 16 vCPUs (Intel Xeon).", "r²SCAN single point with independent-particle optics (20 atoms, 144 k-points, 1 k-point for the optics, 60 empty bands, spin-polarised): 2.6 min on 16 vCPUs (Intel Xeon).", "Together these used 2.0 vCPU-hours."]}}